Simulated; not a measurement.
{"what": "The passage of one O atom through monolayer 1H-MoS₂ with two S vacancies, one in each face and as close as they can be.", "series": ["Non-metal atoms through monolayer 1H-MoS₂ with two S vacancies, one in each face and as close as they can be (the atom changes)", "O atoms through openings in monolayer 1H-MoS₂ (the opening changes)", "O atoms through sheets with two chalcogen vacancies, one in each face and as close as they can be (the sheet changes)"], "method": "Plane-wave PAW DFT in VASP 6.6.1, with Gaussian smearing of 0.01 eV, and a correction of the energy for the cell's dipole. Structures, and every value that names no other method, are from r²SCAN+rVV10 on Γ alone, at its own lattice constant. Structures, paths and vibrations are on quicker settings (450 eV, coarser grids and softer datasets), and the values under energies are single points at 500 eV. At each minimum and top the next lower total moment was tried too. So was the next higher, if the free guest and the empty sheet have that much, if moments were opposed, or if the gap for turning a spin was under 1.2 eV. Where a low-lying state had two or more unpaired electrons on separate atoms, one start with those opposed was tried as well. The values of HSE06+D3(BJ), rev-vdW-DF2, RPBE+D3(0) are single points at those structures, from r²SCAN+rVV10's lowest spin state and any of another total within 0.4 eV, and not their own minima or saddles. D3 is added by the library dftd3, with no three-body term. Each value under energies includes the change that r²SCAN+rVV10 gave on a shifted 2×2 k-mesh. The periodic cell is neutral, with one guest, and the sheet free-standing, with no substrate or field. Spin is collinear, with no spin–orbit coupling. Energies are static, with no zero-point or thermal terms, except where they say so.", "search": "The learned potential PET-MAD-S 1.6 proposed the structures: it dropped the atom on up to ten spots of each face (or of one, where they're alike) and put it at 16 random places in the sheet, all within 2.4 Å of the defect's middle, and relaxed 2 ways through, of which 1 had its minima relaxed in DFT. The minima and tops given here were then relaxed in r²SCAN+rVV10, with every atom free and the cell fixed, by our own optimiser. A hop's images were roughly relaxed across it, each with a spring to its proposed place, and its saddle was then converged with no spring. A saddle's order was tested only in the guest's own vibrations. The atom was also dropped into the widest channel in r²SCAN+rVV10 itself, and straight over the potential's best landing if that lay within the sheet and no other drop had reached it. The path is the lowest over all those hops, which may be joined through copies by symmetry. Hops that looked far lower than the highest weren't climbed. No path was tried on which the atom stays behind in place of one of the sheet's, or carries one away, so a lower route may exist.", "lab_check": "This kind missed its only measured barrier: r²SCAN+rVV10 gives 4.2 eV for H through flat graphene, four times the 1.0 eV that one lab infers for it (Sun et al., arXiv:1912.09220), perhaps of another process. H's binding to graphene is within 3% of a value inferred from its lifetime on graphite, and Si's bond in graphene's vacancy within 4% of its imaged length. Six of seven observed sites or moments are right. The exception is H on h-BN, which is seen on B in a thin film, and here rests unbonded. Nothing is checked for the chalcogenides, or for a barrier at a defect.", "known_errors": "The search can miss a lower path or minimum. Two random cases that were searched again, harder and from another seed, gave the same within 1 meV, which is too few to say how often. The cell's size is still untested for atoms. The other functionals are at the main one's lattice constant, so part of their spread is strain. In graphene and h-BN, RPBE gains about 0.8 eV for each Å by which the sheet's bonds lengthen in all, which can be most of a low barrier, and rev-vdW-DF2 a third of that. ", "definitions": "A minimum counts if the guest has pulled none of the sheet's atoms from its place and lies within 3.2 Å of the defect's axis, or else only where no other was found. A landing is the lowest such one that an atom dropped from that side relaxed into, which can lie within the sheet, or any lower one on the paths at over 2.1 Å from the middle on that side, if the way from there has the same top. A barrier is the path's top over that landing, so it leaves out the energy to get away again afterwards. The binding energy is the free atom's and the empty sheet's, less that of the deepest minimum that counts, which needn't lie on the path. A height is over the sheet's middle plane, as that lies about the atom.", "empty_sheet": {"cell": "Mo27S52", "lattice_constant_A": 3.176, "faces_are_alike": true, "widest_straight_channel_radius_to_the_nuclei_A": 1.73, "cell_moment_muB": 0, "gap_between_the_cells_levels_at_Γ_eV": {"r²SCAN+rVV10": 1.19, "HSE06+D3(BJ)": 1.69}, "about": "It was relaxed from the lowest form that an earlier search, in our DFT code, had found from starts near the plain cut. One whose atoms have hopped to other sites could be lower.", "largest_move_as_the_opening_relaxed_A": 0.19}, "free_atom_moment_muB": {"r²SCAN+rVV10": 2.0, "HSE06+D3(BJ)": 2.0, "rev-vdW-DF2": 2.0, "RPBE+D3(0)": 2.0}, "outcome": "In r²SCAN+rVV10 the top lies 5.9 eV under the free atom, so the barrier and any rate are only those of moving between two bound sites, and not of getting free. In r²SCAN+rVV10 the cell's moment is 0 μB at the upper landing and 2 at the top, so the barrier assumes that the spin changes freely on the way. In r²SCAN+rVV10 the opening holds the atom 3.7 eV more tightly than the perfect sheet's face does, so getting away costs more than passing.", "energies": {"barrier_from_above_eV": {"r²SCAN+rVV10": 1.21, "HSE06+D3(BJ)": 0.98, "rev-vdW-DF2": 1.37, "RPBE+D3(0)": 1.37}, "binding_energy_eV": {"r²SCAN+rVV10": 7.1, "HSE06+D3(BJ)": 6.88, "rev-vdW-DF2": 7.31, "RPBE+D3(0)": 6.71}, "top_over_the_free_atom_eV": {"r²SCAN+rVV10": -5.89, "HSE06+D3(BJ)": -5.9, "rev-vdW-DF2": -5.93, "RPBE+D3(0)": -5.34}, "deepest_minimum_over_half_a_molecule_of_O₂_eV": {"r²SCAN+rVV10": -4.3, "HSE06+D3(BJ)": -4.2, "rev-vdW-DF2": -4.24, "RPBE+D3(0)": -3.83}, "top_over_half_a_molecule_of_O₂_eV": {"r²SCAN+rVV10": -3.09, "HSE06+D3(BJ)": -3.22, "rev-vdW-DF2": -2.87, "RPBE+D3(0)": -2.46}, "deepest_minimum_over_an_adatom_on_the_perfect_sheet_eV": {"r²SCAN+rVV10": -3.72, "HSE06+D3(BJ)": -3.67, "rev-vdW-DF2": -3.68, "RPBE+D3(0)": -3.3}, "top_over_an_adatom_on_the_perfect_sheet_eV": {"r²SCAN+rVV10": -2.51, "HSE06+D3(BJ)": -2.69, "rev-vdW-DF2": -2.31, "RPBE+D3(0)": -1.93}}, "agreement": {"barrier_from_above": "The 4 functionals span 0.39 eV (32% of r²SCAN+rVV10's value), and agree on the sign.", "binding_energy": "The 4 functionals span 0.60 eV (8% of r²SCAN+rVV10's value), and agree on the sign.", "top_over_the_free_atom": "The 4 functionals span 0.59 eV (10% of r²SCAN+rVV10's value), and agree on the sign."}, "the_guest's_vibrations_per_cm": {"about": "Harmonic, and negative where imaginary. The sheet is held still, so the top's lowest, which is taken as the one along the path, can be real. Those under about 100, or 200 for H, are within the noise.", "at_the_landing_from_above": [490, 499, 553], "at_the_top": [-254, 569, 572]}, "what_zero_point_energy_would_add_to_the_barrier_eV": -0.02, "rates": {"about": "Passages a second of an atom at the upper landing, by harmonic transition-state theory with no tunnelling: the prefactor times exp(−barrier/kT). The prefactor has only the guest's own vibrations and zero-point energy, with the sheet held still and soft or imaginary modes taken as at least 50 cm⁻¹, so it's rough, by a factor of ten or more. It leaves out getting away on the far side, and the atom's leaving, pairing or etching the sheet by easier ways.", "at_25_C": {"log10_of_the_prefactor_per_s": 13.2, "log10_of_the_rate_per_s": {"r²SCAN+rVV10": -7.3, "HSE06+D3(BJ)": -3.4, "rev-vdW-DF2": -10.0, "RPBE+D3(0)": -10.0}, "spread_in_decades": 6.6}, "at_400_C": {"log10_of_the_prefactor_per_s": 13.1, "log10_of_the_rate_per_s": {"r²SCAN+rVV10": 4.0, "HSE06+D3(BJ)": 5.8, "rev-vdW-DF2": 2.9, "RPBE+D3(0)": 2.9}, "spread_in_decades": 2.9}}, "landing_from_above": {"height_A": 1.15, "nearest_neighbours_A": {"Mo": [2.05, 2.05, 2.05]}, "moment_in_the_guest's_paw_sphere_muB": 0.0, "guest_bader_charge_e": -1.05, "largest_move_of_a_sheet_atom_A": 0.05, "cell_moment_muB": 0, "gap_between_the_cells_levels_at_Γ_eV": {"r²SCAN+rVV10": 1.28, "HSE06+D3(BJ)": 1.77}}, "top_of_the_path": {"height_A": 0.0, "nearest_neighbours_A": {"Mo": [1.97, 1.97, 1.97]}, "moment_in_the_guest's_paw_sphere_muB": 0.07, "guest_bader_charge_e": -1.15, "largest_move_of_a_sheet_atom_A": 0.33, "sheet_bonds_opened": ["Mo–Mo from 2.84 to 3.41 Å", "Mo–Mo from 2.84 to 3.41 Å", "Mo–Mo from 2.84 to 3.41 Å"], "cell_moment_muB": {"r²SCAN+rVV10": 2.0, "HSE06+D3(BJ)": 2.0, "rev-vdW-DF2": 2.0, "RPBE+D3(0)": 2.0}, "largest_opposed_moments_in_the_atoms'_spheres_muB": {"HSE06+D3(BJ)": [0.64, -0.1]}, "gap_between_the_cells_levels_at_Γ_eV": {"r²SCAN+rVV10": 0.62, "HSE06+D3(BJ)": 1.14}, "energy_of_deforming_the_sheet_alone_eV": 1.48}, "path": {"about": "From above to below, in r²SCAN+rVV10 on the quicker settings and the coarser mesh. Energies count from the landing from above, and the images' include the smearing's entropy. Images are only roughly relaxed, on springs, and can lie a few per cent over a saddle. Of two humps in a hop that mirror each other only one was climbed.", "steps": [{"minimum_eV": 0.0, "height_A": 1.15, "nearest_neighbours_A": {"Mo": [2.05, 2.05, 2.05]}}, {"hop": "climbed", "top_eV": 1.21, "images_height_A": [1.15, 0.73, -0.0, -0.73, -1.15], "images_eV": [0.0, 0.75, 1.21, 0.75, 0.0], "images_cell_moment_muB": [0.0, 2.0, 2.0, 2.0, 0.0]}, {"minimum_eV": 0.0, "height_A": -1.15, "nearest_neighbours_A": {"Mo": [2.05, 2.05, 2.05]}}], "crosses_this_far_from_the_axis_A": 0.0}, "structures": {"about": "Cartesian positions in Å, from r²SCAN+rVV10, of the guest and then of 24 of the sheet's atoms about its way.", "cell": [[14.29, 8.25, 0.0], [-14.29, 8.25, 0.0], [0.0, 0.0, 17.0]], "empty": ["Mo 3.12 -1.80 0.00", "Mo 1.42 0.82 0.00", "S 3.05 0.02 1.56", "S 3.05 0.02 -1.56", "Mo 4.72 0.92 0.00", "Mo -1.42 0.82 0.00", "Mo -3.15 3.62 0.00", "S -1.54 2.63 1.56", "S -1.54 2.63 -1.56", "Mo 0.00 3.60 0.00", "S 1.54 2.63 1.56", "S 1.54 2.63 -1.56", "Mo 3.15 3.62 0.00", "Mo -1.56 -4.54 0.00", "Mo -3.12 -1.80 0.00", "S -1.51 -2.65 1.56", "S -1.51 -2.65 -1.56", "Mo 1.56 -4.54 0.00", "Mo 0.00 -1.64 0.00", "S 1.51 -2.65 1.56", "S 1.51 -2.65 -1.56", "Mo -4.72 0.92 0.00", "S -3.05 0.02 1.56", "S -3.05 0.02 -1.56"], "landing_from_above": ["O 0.00 0.00 1.15", "Mo 3.13 -1.81 0.01", "Mo 1.47 0.85 0.00", "S 3.09 0.02 1.57", "S 3.08 0.01 -1.55", "Mo 4.72 0.92 0.00", "Mo -1.47 0.85 0.00", "Mo -3.16 3.63 0.00", "S -1.56 2.67 1.57", "S -1.54 2.66 -1.55", "Mo 0.00 3.62 0.01", "S 1.56 2.67 1.57", "S 1.54 2.66 -1.55", "Mo 3.16 3.63 0.00", "Mo -1.57 -4.55 0.00", "Mo -3.13 -1.81 0.01", "S -1.53 -2.69 1.57", "S -1.53 -2.67 -1.55", "Mo 1.57 -4.55 0.00", "Mo 0.00 -1.69 0.00", "S 1.53 -2.69 1.57", "S 1.53 -2.67 -1.55", "Mo -4.72 0.92 0.00", "S -3.09 0.02 1.57", "S -3.08 0.01 -1.55"], "top_of_the_path": ["O 0.00 0.00 0.00", "Mo 3.14 -1.81 0.00", "Mo 1.71 0.98 0.00", "S 3.17 0.02 1.58", "S 3.17 0.02 -1.59", "Mo 4.78 0.91 0.00", "Mo -1.71 0.98 0.00", "Mo -3.18 3.69 0.00", "S -1.60 2.74 1.58", "S -1.60 2.74 -1.59", "Mo 0.00 3.62 0.00", "S 1.60 2.74 1.58", "S 1.60 2.74 -1.59", "Mo 3.18 3.69 0.00", "Mo -1.60 -4.60 0.00", "Mo -3.14 -1.81 0.00", "S -1.57 -2.75 1.59", "S -1.57 -2.75 -1.58", "Mo 1.60 -4.60 0.00", "Mo 0.00 -1.97 0.00", "S 1.57 -2.75 1.59", "S 1.57 -2.75 -1.58", "Mo -4.78 0.91 0.00", "S -3.17 0.02 1.58", "S -3.17 0.02 -1.59"]}, "run_times": ["r²SCAN+rVV10 relaxations of the perfect sheet's unit in VASP, at eight lattice constants (3 atoms): 1,317 s on 8 vCPUs (AMD EPYC).", "r²SCAN+rVV10 relaxation in VASP, with any trials of other spin states, 7 runs (79 to 80 atoms): 935 to 7,504 s each on 32 vCPUs (AMD EPYC, Intel Xeon).", "a search for resting places and paths, by the learned potential PET-MAD-S 1.6 (80 atoms): 309 s on 8 vCPUs (AMD EPYC).", "r²SCAN+rVV10 relaxation of one image across its path, in VASP, 8 runs (80 atoms): 3,906 to 11,377 s each on 16 vCPUs (AMD EPYC, Intel Xeon).", "r²SCAN+rVV10 search for a saddle in VASP, with the guest's vibrations and any trials of other spin states there, 2 runs (80 atoms): 6,185 to 7,906 s each on 32 vCPUs (AMD EPYC, Intel Xeon).", "single points in VASP, with any trials of other spin states, by r²SCAN+rVV10, rev-vdW-DF2, RPBE+D3(0), 3 runs (79 to 80 atoms): 5,588 to 30,630 s each on 16 vCPUs (AMD EPYC, Intel Xeon).", "single points in VASP, with any trials of other spin states, by r²SCAN+rVV10, HSE06+D3(BJ), 3 runs (79 to 80 atoms): 3,070 to 28,876 s each on 32 vCPUs (Intel Xeon).", "single points in VASP, with any trials of other spin states, by r²SCAN+rVV10 (79 atoms): 14,873 s on 16 vCPUs (AMD EPYC).", "the guest's vibrations by finite differences, in r²SCAN+rVV10, in VASP (80 atoms): 1,530 s on 16 vCPUs (AMD EPYC).", "single points in VASP, with any trials of other spin states, by r²SCAN+rVV10, rev-vdW-DF2, RPBE+D3(0), 2 runs (1 to 2 atoms): 910 to 970 s each on 8 vCPUs (AMD EPYC, Intel Xeon).", "single points in VASP, with any trials of other spin states, by r²SCAN+rVV10, HSE06+D3(BJ), 2 runs (1 to 2 atoms): 461 to 599 s each on 8 vCPUs (AMD EPYC).", "single points in VASP, with any trials of other spin states, by r²SCAN+rVV10 (1 atoms): 135 s on 8 vCPUs (AMD EPYC).", "r²SCAN+rVV10 relaxation in VASP, with any trials of other spin states (2 atoms): 500 s on 8 vCPUs (AMD EPYC)."]}